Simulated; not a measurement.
{"formula": "Ca3Pd3Cu", "space_group": "Cmcm", "property": "optical response and colour of a metal", "method": {"name": "r²SCAN", "program": "dft", "known_error": "In our tests on 21 metals, its reflectance near 633 nm missed the measured one by 4 percentage points in the median, but by 19 to 28 in copper, TiN and AuAl₂, and in an earlier test by 38 in VN."}, "notes": ["The spectrum is that of independent particles, without local fields or spin–orbit coupling. The free electrons' damping isn't calculated, but taken as 0.1 eV. The transitions between bands are smeared by 0.1 eV, and their lifetimes, which would smooth peaks and dips, are left out.", "A reflectance is a flat surface's at normal incidence, and the colour is that of its mirror reflection in daylight. They and ε are means over polarisations. The film is free-standing and has that mean ε, and the sunlight is AM1.5G. The sphere is far smaller than the wavelength, and a value for a range is a mean over photon energy.", "The lowest plasmon is taken as the first energy at which ε₁ rises through zero with an ε₂ under 2, or under 5 if that zero is sharp. The strongest peak of energy loss can lie far higher. Over 8 eV ε₁ often grazes zero, so the plasmon can be many eV wide, and another zero could have counted. Its energy hasn't been tested against measurement."], "structure": {"cell": {"a": 4.185, "b": 10.375, "c": 13.857}, "sites": [["Ca", "4c", 0, 0.0109, 0.25], ["Ca", "8f", 0, 0.2912, 0.1016], ["Pd", "4c", 0, 0.7206, 0.25], ["Pd", "8f", 0, 0.4226, 0.5861], ["Cu", "4a", 0, 0, 0]], "relaxed_in": "r²SCAN", "starting_structure": "a calculated one from the Alexandria database"}, "values": {"unscreened_plasma_energy_of_free_electrons_eV": 3.76, "least_unscreened_plasma_energy_over_polarisations_eV": 3.6, "polarisation_of_plasmon_and_onset": "none, as they are those of the mean ε", "lowest_plasmon_eV": 9.25, "interband_onset_eV": null, "reflectance_percent": {"450 nm": 42, "550 nm": 52, "633 nm": 53, "650 nm": 54}, "permittivity_at_633_nm": {"ε1": -4.2, "ε2": 12}, "interband_ε2": {"0.5 eV": 37, "0.75 eV": 30, "1 eV": 36, "1.25 eV": 21, "1.5 eV": 14, "2 eV": 12, "3 eV": 7.6, "5 eV": 4.8}, "plasmonic_quality_−ε1/ε2_at_633_nm": 0.34, "colour_CIELAB": {"L*": 77, "a*": 0, "b*": 9, "C*": 9}, "sunlight_absorbed_by_an_opaque_piece_percent": 42, "daylight_through_a_10_nm_film_percent": 40, "width_of_hyperbolic_range_eV": 0.0, "absorption_of_a_small_sphere_in_water_um2_per_um3": {"400 to 700 nm": 28, "700 to 1350 nm": 7.3}, "mean_interband_ε2_from_800_to_2500_nm": 27}, "ground_state": {"method": "r²SCAN", "program": "dft", "energy_above_hull_meV_per_atom": 11, "magnetic_order": "none"}, "notes_on_the_results": {"notes": ["The free electrons' plasma energy is 3.76 eV (3.8 along a, 3.6 along b and 3.8 along c). With the transitions between bands, the lowest plasmon lies at 9.25 eV, where the mean ε₁ rises through zero and ε₂, with the free electrons' part, is 1.1. By axis, the lowest plasmons are: 7.95 eV along a, none under 8 eV (a zero at 0.77 eV is too damped) along b and none under 8 eV (a zero at 0.76 eV is too damped) along c.", "The mean ε₂ of the transitions between bands is already over 1 at 0.3 eV, the lowest energy that is looked at, so no onset is given. A clear window, in which it stays under 1 just above the plasmon, is looked for only where the plasmon lies under 5 eV.", "At 633 nm, by axis, ε is −5.5 + 15i along a, −1.0 + 11i along b and −6.0 + 11i along c. Depending on the polarisation, it reflects 57% along a, 45% along b and 58% along c, a contrast of 13 points.", "The absorption of a small sphere of it in water has no strong, clear peak between 0.5 and 5 eV, but rises to 100 μm² per μm³ by 5 eV. The sphere's plasmon needs ε₁ near −3.5 and a small ε₂.", "From 2.53 eV to 4.45 eV, ε₁ is negative for one polarisation and positive for another, and that is the widest of several such stretches. But to count as hyperbolic it has to be larger in size than ε₂ in both, and no such range is 0.05 eV wide. Within that stretch it comes nearest at 4.28 eV, where ε is −1.3 + 5.1i along a, 1.4 + 7.4i along b and −1.6 + 5.4i along c."]}, "run_times": {"this_property": ["r²SCAN single point with independent-particle optics (14 atoms, 288 k-points, 144-point k-mesh for the optics, 251 bands, k·p interpolation between the k-points): 2.2 min on 16 vCPUs (Intel Xeon)."]}}